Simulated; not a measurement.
{"formula": "VRuAs", "space_group": "Pnma", "property": "magnetocrystalline anisotropy and orbital moments", "method": {"name": "r²SCAN with spin–orbit coupling, in the projected form, by second variation, summed by tetrahedra, without the spins' canting", "program": "dft", "known_error": "On 20 ferromagnetic metals in our tests, given their measured structures and orders, it had the measured easy direction for 16 and the anisotropy constant within a factor of two for 10, but another order can reverse its sign. r²SCAN has no unique form for spins that can tilt. On 60 random magnets with small cells, in the DFT code but with smearing, older PAW data and coarser k-meshes, the spin–orbit part in its multicollinear form, which we trust less, differed from the projected form's by a median of 21%, and had the other sign for 6."}, "notes": ["The anisotropy is for 0 K, and includes the dipolar energy. We haven't tested the orbital moments against measurements.", "The remaining notes are on the crystal's structure and ground state.", "r²SCAN can give a metal moments that are too large, or that the real one lacks, and can choose the wrong order.", "r²SCAN's large moments on V made several metals' volumes over 5% too large in our tests."], "structure": {"cell": {"a": 6.185, "b": 3.963, "c": 7.15}, "sites": [["V", "4c", 0.0243, 0.25, 0.1773], ["Ru", "4c", 0.1557, 0.25, 0.5543], ["As", "4c", 0.2665, 0.25, 0.8743]], "relaxed_in": "r²SCAN", "starting_structure": "a calculated one from the Open Quantum Materials Database"}, "values": {"anisotropy_constant_MJ_per_m3": 0.22, "anisotropy_energy_meV_per_magnetic_atom": 0.061, "easy_axis": "a", "hard_axis": "b", "direction_is_clear_of_the_k_point_error": true, "orbital_moments_μB": {"spins along a": {"V": -0.001, "Ru": 0.007}, "spins along c": {"V": -0.005, "Ru": 0.01}}}, "ground_state": {"method": "r²SCAN", "program": "dft", "energy_above_hull_meV_per_atom": 18, "magnetic_order": "antiferromagnetic"}, "notes_on_the_results": {"notes": ["In the calculated order, spins are parallel out to 3.23 Å, and opposed in all of the V–V pairs at 3.26 Å and in none at 3.96 Å. The real crystal's pattern can be another.", "Spin–orbit coupling is added to the collinear state by second variation. In r²SCAN the spin moments within atomic spheres are V ±1.82, Ru ±0.13 μB.", "The easiest direction is a. Spins along c cost 0.061 meV per magnetic atom more, and along b, the hardest, 0.089. The barrier between the first two is K = 0.224 MJ/m³, to within about 0.017 from the k-points and how they are summed.", "In meV per magnetic atom, the energy along c less that along a is made of +0.073 from spin–orbit coupling in second variation with smearing, +0.009 from removing the smearing and −0.021 from the dipolar fields between the atoms (without a sample's shape). Half the change in each element's spin–orbit energy is V +0.003, Ru +0.062, As +0.001. That splits what two elements cause together equally between them, and would add up to the first part if second order were exact.", "Orbital moments are means over a site's atoms, projected on orthogonalised (Löwdin) atomic orbitals, in second variation, and positive where parallel to the atom's spin.", "The dipolar part is summed over the spin density of the run without spin–orbit coupling. It leaves out each atom's field on itself, taking an atom to be all the points that lie nearest to it.", "In its projected form, r²SCAN sees the spin density only along the direction that is being tested, so a tilt of the spins away from that direction has no exchange field. Symmetry lets the spins cant when they lie along some of these directions. The projected form leaves out the energy of that canting, which can exceed the whole anisotropy, and reverse its sign.", "The finest k-mesh has 2,000 points. The directions' energies are summed on it by tetrahedra, which have no smearing but converge more slowly with the k-mesh. The density, the spin and orbital moments and the elements' shares have a Gaussian smearing of 0.1 eV. The PAW data and the cutoff, of 495 eV, are the defaults of the DFT code.", "The remaining notes are on the crystal's structure and ground state.", "The crystal lies 18 meV per atom above another structure of this formula, one from OQMD in space group F-43m."]}, "run_times": {"this_property": ["r²SCAN single point (12 atoms, 250 k-points, spin-polarised): 25 s on 8 vCPUs (Intel Xeon).", "NumPy and SciPy, dipolar sum over the spin density: 5 s on 8 vCPUs (Intel Xeon).", "r²SCAN single point with force-theorem magnetic anisotropy, continued from the converged state (12 atoms, 250 k-points, 2,000-point k-mesh for the non-self-consistent bands, spin-polarised): 4.7 min on 8 vCPUs (Intel Xeon).", "Together these used 42 vCPU-minutes."]}}